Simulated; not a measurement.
{"formula": "LaNiAs", "space_group": "P-6m2", "property": "band gap", "method": {"name": "HSE06, without phonons or spin–orbit coupling", "program": "dft", "known_error": "In our tests HSE06 closed several narrow gaps, of up to 0.3 eV, and an optical one of 0.75 eV. A zero can also be false where the real crystal has a lower symmetry."}, "caution": "The crystal's structure or ground state is in some doubt; see the notes after the results.", "structure": {"cell": {"a": 4.157, "c": 4.125}, "sites": [["La", "1a", 0, 0, 0], ["Ni", "1d", "1/3", "2/3", 0.5], ["As", "1f", "2/3", "1/3", 0.5]], "relaxed_in": "r²SCAN", "starting_structure": "a calculated one from the Alexandria database"}, "values": {"band_gap_eV": 0.0}, "ground_state": {"method": "r²SCAN", "program": "dft", "energy_above_hull_meV_per_atom": 62, "band_gap_eV": 0.0, "magnetic_order": "none"}, "notes_on_the_results": {"notes": ["The remaining notes are on the crystal's structure and ground state.", "Another structure of this formula, one built by analogy with a form of LaPdAs, in space group P6_3/mmc, lies 15 meV per atom below the crystal."]}, "run_times": {"this_property": ["HSE06 single point with band energies (3 atoms, 7×7×7 k-mesh, bands at 6 k-points): 28 s on 16 vCPUs (Intel Xeon)."]}}